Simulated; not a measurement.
{"formula": "CsSc(HPO4)2", "space_group": "P2_1/c", "property": "orbital make-up of the electronic states", "method": {"name": "r²SCAN, with Löwdin's projections of the states", "program": "our DFT code", "known_error": "In our tests on 61 crystals, our DFT code and VASP agreed within 0.05 eV on a centre and 1 point on a share nine times in ten, but another choice of orbitals often changes a share by 10 to 60% of itself, and typically moves a centre by 0.1 eV, or by 0.3 for an early metal's d and 0.7 for a metal's p."}, "notes": ["Our DFT code projects the states on free atoms' orbitals, made orthogonal by Löwdin's method, and our own script averages over energy, so counts and shares are approximate.", "A shell's centre is the mean energy of the middle 80% of its filled states, over all its element's atoms, and its marks are the means around their 10% and 90% points. Its count includes its share of the bonds, so a formally empty shell has one too.", "What a shell has below the lowest energy that is counted, as in the 2s bands of N, O and F, is left out, so its count can be short.", "Energies are from the valence-band top, and states are counted down to −12 eV, or −17 for Cs 5p. A shell may have gaps between its marks, so its centre is a mean and needn't be a level. Weight in a distant band can pull a mark far out, and the centre too.", "The shares of the highest filled and the lowest empty state are means over any states that are degenerate with them. Those within 0.3 eV can differ, since a flatter band nearby can outweigh that state.", "The rest of the states lies in shells that aren't named, such as most elements' outer s, or in no orbital, as between the atoms. Most metals' empty p shells aren't projected on, so their neighbours' counts and shares take in part of that weight.", "The empty d shell of Cs isn't projected on, so the other atoms' shares take in part of that weight.", "The d shell of Sc is wide enough to take in part of the neighbours' states, so its weight in the filled states can be too high.", "These states are calculated without spin–orbit coupling, which would split Cs 5p.", "The remaining notes are on the crystal's structure and ground state.", "The gap in r²SCAN is typically 20 to 30% too narrow, by our tests."], "structure": {"cell": {"a": 5.375, "b": 9.2, "c": 14.684, "beta": 94.25}, "sites": [["Cs", "4e", 0.2355, 0.0032, 0.3899], ["Sc", "4e", 0.2503, 0.0362, 0.8487], ["H", "4e", 0.2403, 0.7061, 0.5449], ["H", "4e", 0.3326, 0.1979, 0.6714], ["P", "4e", 0.2191, 0.1522, 0.0611], ["P", "4e", 0.2714, 0.7453, 0.191], ["O", "4e", 0.0501, 0.6152, 0.4201], ["O", "4e", 0.064, 0.6489, 0.7091], ["O", "4e", 0.2378, 0.5966, 0.2331], ["O", "4e", 0.2438, 0.1758, 0.9599], ["O", "4e", 0.2595, 0.7084, 0.0839], ["O", "4e", 0.2803, 0.1915, 0.6053], ["O", "4e", 0.4063, 0.0443, 0.1036], ["O", "4e", 0.4694, 0.193, 0.7805]], "relaxed_in": "r²SCAN", "starting_structure": "a measured one from the Crystallography Open Database"}, "values": {"filled_shells": {"Cs 5p": {"electrons_per_atom": 6.0, "centre_eV": -5.99, "lower_mark_eV": -6.5, "upper_mark_eV": -4.8}, "Sc 3d": {"electrons_per_atom": 1.1, "centre_eV": -3.28, "lower_mark_eV": -6.3, "upper_mark_eV": -0.8}, "H 1s": {"electrons_per_atom": 0.3, "centre_eV": -7.47, "lower_mark_eV": -8.8, "upper_mark_eV": -3.7}, "P 3p": {"electrons_per_atom": 1.1, "centre_eV": -4.99, "lower_mark_eV": -7.5, "upper_mark_eV": -2.6}, "O 2p": {"electrons_per_atom": 5.0, "centre_eV": -2.74, "lower_mark_eV": -6.6, "upper_mark_eV": -0.5}}, "shares_within_0.3_eV_of_the_valence_band_top_percent": {"O 2p": 98, "Sc 3d": 1, "the rest": 1}, "shares_within_0.3_eV_of_the_conduction_band_bottom_percent": {"Sc 3d": 88, "O 2p": 6, "P 3p": 2, "the rest": 3}, "shares_of_the_highest_filled_state_percent": {"O 2p": 99, "the rest": 1}, "shares_of_the_lowest_empty_state_percent": {"Sc 3d": 89, "P 3p": 4, "O 2p": 3, "the rest": 3}}, "ground_state": {"method": "r²SCAN", "program": "our DFT code", "energy_above_hull_meV_per_atom": 0, "magnetic_order": "none"}, "notes_on_the_results": {"notes": ["The highest energy at which Cs 5p holds most of the states is −5.62 eV, and the next band begins 0.25 eV above that."]}, "run_times": {"this_property": ["Our DFT code, r²SCAN single point with density of states (56 atoms, 45 k-points, 264-point k-mesh for the density of states): 2.6 min on 16 vCPUs (AMD EPYC)."]}}